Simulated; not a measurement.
{"formula": "Ba2HfIrO6", "space_group": "Fm-3m", "property": "band gap", "method": {"name": "HSE06, without phonons or spin–orbit coupling", "program": "dft", "known_error": "In our tests HSE06 and r²SCAN disagreed on which magnets are half-metals, as on Co₂MnSi and Co₂FeSi, and we have no test of one spin's gap against measurement."}, "notes": ["HSE06 exaggerates a metal's splitting of the spins, and can make a half-metal of one that really has no such gap, or no moments.", "The calculation keeps the crystal's symmetry, so it could miss a gap that needs orbitals or charges to order, or atoms to pair.", "Spin–orbit coupling, which is left out, can open a gap in a partly filled 4d or 5d shell.", "An atomic sphere holds only a third to three quarters of a 4d or 5d ion's spin.", "The remaining notes are on the crystal's structure and ground state.", "Without a U, r²SCAN can turn an insulating oxide or halide with moments into a metal.", "The magnetic orders were compared without spin–orbit coupling, which is strong on Ir, and can change which is lowest.", "r²SCAN can give a metal moments that are too large, or that the real one lacks, and can choose the wrong order."], "caution": "The crystal's structure or ground state is in some doubt; see the notes after the results.", "structure": {"cell": {"a": 8.179}, "sites": [["Ba", "8c", 0.25, 0.25, 0.25], ["Hf", "4a", 0, 0, 0], ["Ir", "4b", 0.5, 0.5, 0.5], ["O", "24e", 0.2533, 0, 0]], "relaxed_in": "r²SCAN", "starting_structure": "a calculated one from the Alexandria database"}, "values": {"band_gap_eV": 0.0, "gap_of_one_spin_eV": 4.07, "sizes_of_the_largest_moments_within_atomic_spheres_μB": {"Ir": 0.47}}, "ground_state": {"method": "r²SCAN", "program": "dft", "energy_above_hull_meV_per_atom": 11, "band_gap_eV": 0.0, "band_gap_with_spin_orbit_eV": 0.0, "magnetic_order": "ferromagnetic"}, "notes_on_the_results": {"notes": ["It is a half-metal in HSE06: the majority spin has a gap of 4.07 eV, with the Fermi level about 0.7 eV above the gap's lower edge.", "In r²SCAN it is a half-metal too.", "The remaining notes are on the crystal's structure and ground state.", "The Ir ions lie on a symmetry axis and, by a rough count from the net moment, may have their d level partly filled. Uniform strains that split it led to no clearly lower state, but no run started from a Jahn–Teller distortion that alternates from ion to ion. So r²SCAN could have missed a gap that needs such a distortion, or an order of the orbitals or charges.", "Spin–orbit coupling takes the ground state's largest spin moment from 0.45 to 0.25 μB."]}, "run_times": {"this_property": ["HSE06 single point with band energies (10 atoms, 5×5×5 k-mesh, bands at 4 k-points, spin-polarised): 2.2 min on 16 vCPUs (AMD EPYC).", "PBEsol+U single point (10 atoms, 16 k-points, spin-polarised): 15 s on 4 vCPUs (AMD EPYC).", "HSE06 single point (10 atoms, 5×5×5 k-mesh, spin-polarised): 42 s on 16 vCPUs (AMD EPYC).", "Together these used 47 vCPU-minutes."]}}